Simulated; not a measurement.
{"formula": "TlCdMoF7", "space_group": "Cmcm", "property": "band gap", "method": {"name": "HSE06, without phonons or spin–orbit coupling", "program": "dft", "known_error": "In our one test on a magnet of a 4d or 5d metal HSE06's gap was about 2 eV wider than the measured one, and in 44 magnetic insulators of 3d metals it missed by 0.7 eV on average."}, "notes": ["The least direct gap is taken within one spin.", "Spin–orbit coupling, which is left out, may narrow this gap.", "In our tests on 202 insulators with thallium, it took 0.15 eV off the gap in the median, and up to 1.0.", "Excitations within a partly filled d shell can absorb light far below this gap.", "An atomic sphere holds only a third to three quarters of a 4d or 5d ion's spin.", "Coordinates of k are in the reciprocal axes of the conventional cell.", "The remaining notes are on the crystal's structure and ground state.", "The gap in r²SCAN+U may be too narrow, but a U on Mo or W can also open a gap in a crystal that is really a metal.", "r²SCAN+U can choose the wrong magnetic order, or give one to a crystal that really has none."], "caution": "The crystal's structure or ground state is in some doubt; see the notes after the results.", "structure": {"cell": {"a": 6.756, "b": 10.905, "c": 8.46}, "sites": [["Tl", "4a", 0, 0, 0], ["Cd", "4c", 0, 0.3095, 0.25], ["Mo", "4c", 0, 0.6956, 0.25], ["F", "4c", 0, 0.5144, 0.25], ["F", "8f", 0, 0.298, 0.5118], ["F", "8g", 0.1731, 0.8488, 0.25], ["F", "8g", 0.2109, 0.1428, 0.25]], "relaxed_in": "r²SCAN+U (U = 2.7 eV on Mo)", "starting_structure": "a calculated one from the Open Quantum Materials Database"}, "values": {"band_gap_eV": 3.74, "gap_type": "indirect", "valence_top_at": "zone-boundary point k = (0.5, 0.5, 0)", "conduction_bottom_at": "Γ", "least_direct_gap_eV": 3.8, "least_direct_gap_at": "Γ", "band_gap_with_spin_orbit_eV": null, "sizes_of_the_largest_moments_within_atomic_spheres_μB": {"Mo": 1.14}}, "ground_state": {"method": "r²SCAN+U", "program": "dft", "energy_above_hull_meV_per_atom": 0, "band_gap_eV": 3.39, "band_gap_with_spin_orbit_eV": 3.32, "magnetic_order": "ferromagnetic", "kind_of_order_is_decided_in_this_method": false}, "notes_on_the_results": {"notes": ["Both edges belong to the majority spin.", "HSE06 with spin–orbit coupling isn't set up here for magnets. The change that the coupling makes in r²SCAN+U would leave a gap of 3.67 eV, but what it does to this partly filled shell there needn't hold in HSE06.", "The remaining notes are on the crystal's structure and ground state.", "The magnetic order is undecided, since the lowest states are too close to rank with confidence.", "The gap depends on the order: in r²SCAN+U and on the same k-points, another state, with opposed spins and no net moment, has a gap that is 0.16 eV wider."]}, "run_times": {"this_property": ["HSE06 single point with band energies, 2 runs (20 atoms, 3×3×3 k-mesh, bands at 7 k-points, spin-polarised): 47 to 71 s each on 16 vCPUs (Intel Xeon).", "PBEsol+U single point, 2 runs (20 atoms, 16 k-points, spin-polarised): 14 s each on 4 vCPUs (Intel Xeon).", "PBEsol+U search for the lowest filling of the orbitals (20 atoms, 16 k-points, spin-polarised, light settings): 46 s on 4 vCPUs (Intel Xeon).", "Together these used 36 vCPU-minutes."]}}